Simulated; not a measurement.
{"formula": "LiBa2B5O10", "space_group": "P2_1/m", "property": "large polarons", "method": {"name": "r²SCAN, by Fröhlich's model and Feynman's solution of it, from the band masses, the Born charges and the vibrations at Γ", "program": "dft", "known_error": "In our tests on six simple semiconductors and halides, the electrons' coupling lay within 20% of the value that follows from measurements in five (listed by Devreese, arXiv:cond-mat/0004497) and was half of it in CuCl (whose measured phonon we took from memory), and holes, edges of d or f bands and compounds of Pb, Bi or Po weren't tested."}, "notes": ["Masses are in electron masses, at the polar phonons' energy from each band edge, and α is the Fröhlich coupling. The model leaves out short-range forces, which can trap a carrier whatever its α.", "Here k is in the reciprocal vectors of the cell that is given.", "The remaining notes are on the crystal's structure and ground state.", "The gap in r²SCAN is typically 20 to 30% too narrow, by our tests."], "caution": "Some of these results are doubtful; see the notes after them.", "structure": {"cell": {"a": 4.416, "b": 14.581, "c": 6.719, "beta": 104.31}, "sites": [["Li", "2e", 0.0125, 0.25, 0.0229], ["Ba", "4f", 0.3338, 0.5885, 0.6966], ["B", "2e", 0.2334, 0.25, 0.4974], ["B", "4f", 0.0484, 0.5796, 0.1779], ["B", "4f", 0.44, 0.1637, 0.8239], ["O", "2e", 0.0529, 0.25, 0.3053], ["O", "2e", 0.3775, 0.25, 0.9167], ["O", "4f", 0.1715, 0.5131, 0.3096], ["O", "4f", 0.2201, 0.6454, 0.1052], ["O", "4f", 0.2779, 0.0868, 0.8973], ["O", "4f", 0.3319, 0.1678, 0.5974]], "relaxed_in": "r²SCAN", "starting_structure": "a calculated one from the Materials Project"}, "values": {"electron_frohlich_coupling": 3.79, "electron_polaron_binding_meV": 204, "electron_polaron_mass_m_e": 1.9, "hole_frohlich_coupling": 8.67, "hole_polaron_binding_meV": null, "hole_polaron_mass_m_e": null, "mean_longitudinal_polar_phonon_meV": 51}, "ground_state": {"method": "r²SCAN", "program": "dft", "energy_above_hull_meV_per_atom": 0, "magnetic_order": "none"}, "notes_on_the_results": {"notes": ["ε∞ is 2.81 and ε₀ is 8.29, and 1/ε∞ − 1/ε₀, as a mean over directions, is 0.235. The longitudinal polar modes that screen most lie between 19 and 176 meV. One mean stands for them only roughly.", "Electrons, at Γ: the conductivity mass is 0.78, and α uses ⟨√m⟩² = 0.79. Summed over the polar modes, α is 3.79, and with a mean phonon of 51 meV the length √(ħ/2mω) is 9.7 Å. The polaron is bound by 204 meV, and its mass is 1.9.", "Holes, at a point near k = (0.41, 0, −0.16): the conductivity mass is 3.7, and α uses ⟨√m⟩² = 4.1. Summed over the polar modes, α is 8.67, and with a mean phonon of 51 meV the length √(ħ/2mω) is 4.3 Å. The polaron is bound by 552 meV, and its mass is 320. By direction and band, the masses run from about 2.4 to 10 or more, so one mass stands for them only roughly. The polaron's binding and mass count as no value, since so strongly coupled a carrier may well trap itself and hop, which a large polaron's model doesn't describe."]}, "run_times": {"this_property": ["r²SCAN DFPT Γ-point phonons, permittivity and Born charges with their ground state (36 atoms, 24 k-points, further k-points of its own for the field's response): 83 s on 16 vCPUs (AMD EPYC).", "r²SCAN single point with band energies, 2 runs (36 atoms, 24 k-points): 17 s (bands at 197 k-points) and 53 s (bands at 105 k-points) on 16 vCPUs.", "r²SCAN single point with band energies (36 atoms, 24 k-points, bands at 1 k-point): 40 s on 4 vCPUs (Intel Xeon).", "Together these used 43 vCPU-minutes."]}}